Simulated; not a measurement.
{"formula": "SrLaAu2", "space_group": "P4/mmm", "property": "relaxed structure and formation energy", "method": {"name": "r²SCAN", "program": "dft", "known_error": "On alloys and other crystals with few anions or none in our tests, it missed measured formation enthalpies by 0.05 eV per atom and volumes by 1.5% on average. Its competing phases and elements may have used any of our builds. Put on one zero, their energies agreed within 0.13 meV per atom in nine of ten, but about one magnetic run in fifty ended in another state."}, "notes": ["A learned potential took the relaxation's first steps, and DFT finished it. No distortion of lower symmetry was looked for, except any that an order of spins or orbitals brings, so the crystal may be unstable against one.", "The values with spin–orbit coupling rest on a further run, with no atom moved. All the others leave it out.", "The hull is built from a list of measured and predicted phases of these elements, in the same method. Most of those were relaxed by a learned potential and then loosely by DFT, which in a few left the potential's cell as it was.", "In our tests the cohesive energies of 22 transition metals missed by 0.4 eV per atom on average, and a compound carries its elements' errors in proportion.", "The states at the Fermi level are averaged over about 0.1 eV.", "The formation energy is relative to fcc Sr (ferromagnetic in r²SCAN, unlike the real metal; the moments lower that metal by about 8 meV per Sr atom), double hcp La and fcc Au."], "values": {"formation_energy_eV_per_atom": -0.805, "energy_above_hull_meV_per_atom": 56, "cohesive_energy_eV_per_atom": 3.95, "band_gap_eV": 0.0, "states_at_fermi_level_per_eV_per_atom": 0.78, "unenhanced_sommerfeld_coefficient_mJ_per_K2_per_mol_of_atoms": 1.85, "density_g_per_cm3": 9.56, "volume_Å3_per_atom": 26.95, "magnetic_order": "none", "formation_energy_with_spin_orbit_eV_per_atom": -0.812, "band_gap_with_spin_orbit_eV": 0.0, "states_at_fermi_level_with_spin_orbit_per_eV_per_atom": 0.77, "dimensions_of_bonding": 3, "is_polar": false, "nearest_neighbours_Å": {"La–Au": 3.27, "Sr–Au": 3.27}, "neighbours": {"Sr": "8 Au at 3.27 Å, 2 Sr at 3.73 Å and 4 La at 3.80 Å", "La": "8 Au at 3.27 Å, 2 La at 3.73 Å and 4 Sr at 3.80 Å", "Au": "4 Sr at 3.27 Å and 4 La at 3.27 Å"}, "shortest_distances_of_other_pairs_Å": {"Au–Au": 3.73}, "lowest_mixture_of_other_formulas": [{"formula": "LaAu", "space_group": "Cmcm", "share_of_atoms": 0.5, "formation_energy_eV_per_atom": -0.9, "structure_is_from": "the Materials Project"}, {"formula": "SrAu", "space_group": "P2_1/m", "share_of_atoms": 0.5, "formation_energy_eV_per_atom": -0.822, "structure_is_from": "the Materials Project"}], "energy_above_that_mixture_meV_per_atom": 56}, "structure": {"cell": {"a": 5.374, "c": 3.732}, "sites": [["Sr", "1a", 0, 0, 0], ["La", "1c", 0.5, 0.5, 0], ["Au", "2e", 0, 0.5, 0.5]], "relaxed_in": "r²SCAN", "before_relaxation": {"source": "a calculated one from the Alexandria database", "space_group": "P4/mmm", "cell": {"a": 5.394, "c": 3.772}, "sites": [["Sr", "1a", 0, 0, 0], ["La", "1c", 0.5, 0.5, 0], ["Au", "2e", 0, 0.5, 0.5]]}}, "notes_on_the_results": {"notes": ["Another structure of this formula, one from Alexandria in space group Amm2, lies 32 meV per atom below the crystal. That structure has a formation energy of −0.837 eV per atom and 28.4 Å³ per atom, and is listed with 4 atoms in its primitive cell. On its own mesh of k-points, that structure's gap is zero in r²SCAN.", "No lower state came from starting with parallel or opposed spins."]}, "run_times": {"relaxation_and_ground_state": ["The learned potential PET-MAD, first guess at the structure, which DFT may not use (4 atoms): 16 s on 4 vCPUs (AMD EPYC).", "r²SCAN single point, 11 runs: from 5 s (4 atoms, 300 k-points, light settings) to 55 s (8 atoms, 160 k-points, spin-polarised, light settings) on 4 vCPUs (Intel Xeon), summing to 3.6 min.", "r²SCAN relaxation (4 atoms, 350 k-points, 4 steps): 9 s on 4 vCPUs (Intel Xeon).", "r²SCAN relaxation (4 atoms, 1,944 k-points, 5 steps): 13 s on 16 vCPUs (Intel Xeon).", "r²SCAN single point with band energies (4 atoms, 400 k-points, bands at 213 k-points): 10 s on 4 vCPUs (Intel Xeon).", "r²SCAN single point with density of states (4 atoms, 1,458 k-points): 20 s on 4 vCPUs (Intel Xeon).", "r²SCAN+SOC single point with density of states (4 atoms, 1,458 k-points): 16 s on 16 vCPUs (Intel Xeon).", "Together these used 26 vCPU-minutes."]}}